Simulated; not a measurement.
{"formula": "LiSc2SnO", "space_group": "P4/mmm", "property": "Mössbauer parameters", "of": {"nucleus": "119Sn"}, "method": {"name": "r²SCAN", "program": "dft", "known_error": "In our tests its isomer shifts missed 27 measured ones by 0.12 mm/s on average, and its splittings were typically a quarter off, and too large for tin(II)."}, "notes": ["The parameters are for atoms at rest. Velocities are for the γ ray of 23.87 keV. The splitting has the sign of eQVzz, for the excited level's tabulated quadrupole moment Q of −132 mb (Stone, IAEA, INDC(NDS)-0833, 2021).", "The isomer shift is against CaSnO₃ or SnO₂, from the density at the nucleus by a straight line that is fitted to the measured shifts of 27 sites. How well it ranks similar crystals hasn't been tested.", "Spin–orbit coupling is left out, which can move the gradients at and beside Sn. In our tests it moved some heavy elements' by next to nothing, and Bi's in Bi₂Se₃ by over half."], "structure": {"cell": {"a": 4.383, "c": 4.223}, "sites": [["Li", "1a", 0, 0, 0], ["Sc", "2e", 0, 0.5, 0.5], ["Sn", "1c", 0.5, 0.5, 0], ["O", "1b", 0, 0, 0.5]], "relaxed_in": "r²SCAN", "starting_structure": "a calculated one from the Alexandria database"}, "values": {"sites": {"Sn": {"isomer_shift_mm_per_s": 1.66, "quadrupole_splitting_mm_per_s": 0.1, "Vzz_1e21_V_per_m2": -1.25, "asymmetry": 0, "Vzz_axis": "along c"}}}, "ground_state": {"method": "r²SCAN", "program": "dft", "energy_above_hull_meV_per_atom": 9, "magnetic_order": "none"}, "notes_on_the_results": {"notes": ["At Sn, a coarser mesh of k-points changes the quadrupole splitting by 0.01 mm/s.", "By Löwdin's projections, Sn's valence shell holds 1.41 s and 3.69 p electrons, of which the p orbital along the axis of Vzz holds 1.17 electrons, and the two across it 1.26 each on average. These counts move charge from anions to cations, so they compare only between sites with like neighbours, and to about 0.03 electron. In our tests an imbalance of under 0.2 electron followed the gradient poorly. In a few test crystals an s electron was worth about +3.6 mm/s of shift, and a p electron −0.4."]}, "run_times": {"this_property": ["r²SCAN single point with electric field gradients, 2 runs (5 atoms): 23 s (2,304 k-points) and 38 s (4,732 k-points) on 4 vCPUs (Intel Xeon).", "r²SCAN single point (5 atoms, 1,024 k-points): 13 s on 4 vCPUs (Intel Xeon).", "Together these used 4.9 vCPU-minutes."]}}